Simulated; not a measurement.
{"material": "GaN with Gd on 16.7% of the cation sites, as a (0001) film at +1% biaxial strain", "series": ["GaN with 8 X on cation sites, in a cell of 48 formula units, as a film at +1% strain: the element X changes", "GaN with n Gd on cation sites, in a cell of 48 formula units, as a film at +1% strain: the number n changes", "GaN with 8 Gd on cation sites, in a cell of 48 formula units, as a film: the strain changes"], "method": "Plane-wave PAW DFT in our DFT code, with static nuclei, in a neutral periodic cell of 48 formula units, Ga40Gd8N48. Structures were searched with the learned potential PET-MAD, which also proposed the steps, and relaxed on r²SCAN+rVV10's forces at the k-point (¼, ¼, ¼). Values in r²SCAN, PBEsol and LDA are each relaxed again in that functional, on its own lattice, and HSE06's are single points on the r²SCAN+rVV10 structures. Energies, gaps and charges are taken on four k-points that include Γ, after a search for lower electronic states, which also tries spin in the main method, and in the others if the gap is narrow. A gap is between the last filled and the first empty level there, a defect's included. The smooth cutoff is centred at 570 eV, or 510 eV in HSE06. The film is a bulk cell with no surfaces, whose plane is held at this strain from the same composition's stress-free wurtzite phase (positive is tensile). Its height is free. The cations are in one fixed quasi-random arrangement. The 4f shell of Gd is held in the core. Coordinations are Hoppe's effective ones, with their weighted bond lengths. The dopants' and vacancies' sites aren't searched again in the reversed state, so it can differ in energy. Uniform reversal is a climbing elastic band on which the columns of atoms along c are held in step. The atoms are otherwise free. A barrier is its top over the starting state. That top wasn't tested for a second unstable direction, so a lower way may lie beside it. The polarisation is half the charge that a reversal moves along c, by Berry phases. Those phases, and the images' and the reversed state's energies, are at (¼, ¼, ¼). The steepest slope is the field along c at which the band's own path would run downhill throughout. Nothing is relaxed in a field, so it only estimates the intrinsic coercive field. Real films switch by nuclei and moving walls, at lower fields. The free path holds no atoms, and its barrier depends on the cell's size. It was searched with PET-MAD, on which its way between the saddles rests. The other methods have only the saddle that is highest in the main one.", "known_errors": ["The checks against measurements give mean differences, for r²SCAN+rVV10 unless another method is named. Our marks were set beforehand. A value's is in brackets, and changes between compositions or stresses have to be within 50% of their size, with 80% going the right way.", "The polarisation, against the remanent one of AlScN, AlBN, AlYN, AlGdN, GaScN and ZnMgO films: 7% off on 15 values (mark 10%); the changes are 37% off; 6 of 6 go the right way. This met our marks.", "The steepest slope of a uniform reversal's energy against its polarisation, in stress-free cells, against alloy films' coercive fields: 4.0 times as large on 9 values (mark 50%). This missed our marks. In clamped AlScN it's 6 times. Films switch by nuclei and moving walls.", "That slope's relative changes, against those of coercive fields: the changes are 39% off; 12 of 14 go the right way. This met our marks.", "Barriers have no measured values. Other dopants weren't checked, nor the effects of vacancies.", "VASP's r²SCAN+rVV10 differs by 1% on 6 barriers (of 228 meV per formula unit on average).", "In undoped crystals, on 24 barriers (of 409 meV per formula unit on average), the differences from the RPA are 3% for r²SCAN+rVV10, 4% for r²SCAN, 8% for PBEsol, 4% for LDA and 2% for HSE06.", "The free path is searched twice, the second time harder, and the lower sound one is kept. ", "Our DFT code warns that the Berry phases' mesh is coarse, but 2×2×4 k-points changed 7 polarisations by 0.2% at most.", "Another quasi-random arrangement of the dopants changed 12 uniform barriers by 4% on average, and 19 meV per formula unit at most."], "starting_state": {"r²SCAN+rVV10": {"a_A": 3.323, "c_A": 5.226, "c_over_a": 1.573, "mean_u": 0.385, "least_and_most_buckling_of_a_column_A": [0.25, 0.7], "volume_per_cation_site_A3": 24.99, "by_element": {"Ga": {"coordination": 4.0, "bond_A": 1.968, "bader_charge_e": 1.63}, "Gd": {"coordination": 4.0, "bond_A": 2.255, "bader_charge_e": 1.91}, "N": {"coordination": 3.7, "bond_A": 1.987, "bader_charge_e": -1.68}}, "mean_stress_in_the_plane_GPa": 3.2}, "gap_eV": {"r²SCAN+rVV10": 2.14, "HSE06": 2.96}}, "uniform_reversal": {"by the layered hexagonal structure": {"motion": "Each buckled layer flattens, and buckles the other way.", "barrier_meV_per_formula_unit": {"r²SCAN+rVV10": 417.0, "r²SCAN": 412.6, "PBEsol": 390.7, "LDA": 410.2, "HSE06": 420.2}, "polarisation_uC_per_cm2": {"r²SCAN+rVV10": 116.4, "r²SCAN": 116.0, "PBEsol": 116.2, "LDA": 118.3}, "steepest_slope_as_a_field_there_and_back_MV_per_cm": {"r²SCAN+rVV10": [34.9, 35.0], "r²SCAN": [34.6, 34.7], "PBEsol": [32.6, 32.8], "LDA": [34.6, 34.8]}, "reversed_state's_energy_meV_per_formula_unit": {"r²SCAN+rVV10": 3.4, "r²SCAN": 3.2, "PBEsol": 2.8, "LDA": 3.2}, "r²SCAN+rVV10": {"anions'_mean_travel_against_the_cations_A": 1.201, "effective_charge_of_an_anion_over_that_travel_e": -3.02, "images": {"charge_switched_uC_per_cm2": [0.0, 5.4, 19.9, 40.2, 63.8, 89.6, 116.7, 144.4, 170.6, 193.8, 213.7, 227.7, 232.8], "energy_meV_per_formula_unit": [0.0, 10.7, 63.2, 168.5, 289.7, 382.9, 417.4, 381.4, 285.3, 164.5, 62.2, 12.8, 3.4], "largest_force_left_eV_per_A": 0.07}}, "top": {"r²SCAN+rVV10": {"a_A": 3.323, "c_A": 5.079, "c_over_a": 1.529, "mean_u": 0.5002, "least_and_most_buckling_of_a_column_A": [-0.02, 0.01], "volume_per_cation_site_A3": 24.29, "by_element": {"Ga": {"coordination": 3.2, "bond_A": 1.888, "bader_charge_e": 1.66}, "Gd": {"coordination": 4.3, "bond_A": 2.232, "bader_charge_e": 1.9}, "N": {"coordination": 2.9, "bond_A": 1.901, "bader_charge_e": -1.7}}, "mean_stress_in_the_plane_GPa": -10.6}, "gap_eV": {"r²SCAN+rVV10": 1.88, "HSE06": 2.66}}}}, "lowest_free_path_found": {"search": "PET-MAD relaxed 10 paths, towards 1 reversed state. The one that was kept, by its r²SCAN+rVV10 top, began as the route by the layered hexagonal structure, taken by single columns. It has 18 high summits in PET-MAD, of which r²SCAN+rVV10 refined 2.", "barrier_meV_per_formula_unit": {"r²SCAN+rVV10": 86.2, "r²SCAN": 81.5, "PBEsol": 81.5, "LDA": 86.9, "HSE06": 80.2}, "r²SCAN+rVV10": {"barrier_eV_per_cell": 4.14, "barrier_over_the_lowest_uniform_one": 0.21, "columns_at_the_top": {"under a fifth of the way": 15, "on their way": 1, "over four fifths of the way": 8}}, "top": {"r²SCAN+rVV10": {"a_A": 3.323, "c_A": 5.285, "c_over_a": 1.591, "mean_u": 0.4595, "least_and_most_buckling_of_a_column_A": [-0.69, 0.72], "volume_per_cation_site_A3": 25.27, "by_element": {"Ga": {"coordination": 3.9, "bond_A": 1.959, "bader_charge_e": 1.64}, "Gd": {"coordination": 4.0, "bond_A": 2.262, "bader_charge_e": 1.92}, "N": {"coordination": 3.6, "bond_A": 1.976, "bader_charge_e": -1.68}}, "mean_stress_in_the_plane_GPa": 1.4}, "gap_eV": {"r²SCAN+rVV10": 1.93, "HSE06": 2.74}}}, "changes": {"from": "GaN with Gd on 16.7% of the cation sites, as a (0001) film at 0% biaxial strain", "the barrier to uniform reversal by the layered hexagonal structure, in meV per formula unit": {"r²SCAN+rVV10": -42.3, "r²SCAN": -37.5, "PBEsol": -41.7, "LDA": -45.2, "HSE06": -38.3, "methods_agree_on_the_sign": "yes"}, "the barrier on the lowest free path found, in meV per formula unit": {"r²SCAN+rVV10": -7.5, "r²SCAN": -6.4, "PBEsol": -6.6, "LDA": -7.7, "HSE06": -5.0, "methods_agree_on_the_sign": "yes"}, "the polarisation that reverses by the layered hexagonal structure, in μC/cm²": {"r²SCAN+rVV10": -4.5, "r²SCAN": -4.3, "PBEsol": -4.4, "LDA": -4.7, "methods_agree_on_the_sign": "yes"}}, "r²SCAN+rVV10_structure_at_the_top_by_the_layered_hexagonal_structure": {"cell_A": [[9.969, 0.0, 0.0], [0.0, 11.511, 0.0], [0.0, 0.0, 10.159]], "fractional_positions": {"Ga": "0.9991 0.0039 0.9660; 0.1626 0.2460 0.9643; 0.9988 0.1634 0.2216; 0.1668 0.4091 0.2083; 0.9920 0.9990 0.4760; 0.1538 0.2461 0.4757; 0.9929 0.1684 0.7229; 0.1592 0.4057 0.7280; 0.0055 0.4994 0.9572; 0.1588 0.7573 0.9644; 0.0085 0.6772 0.2134; 0.1632 0.9291 0.1967; 0.9934 0.5011 0.4876; 0.1550 0.7519 0.4697; 0.9949 0.6678 0.7315; 0.1569 0.9255 0.7392; 0.3308 0.0037 0.9674; 0.4991 0.2512 0.9720; 0.3274 0.1723 0.2127; 0.5005 0.3971 0.2201; 0.5055 0.2445 0.4737; 0.3277 0.1602 0.7280; 0.3317 0.4931 0.9661; 0.4982 0.7486 0.9605; 0.4963 0.9319 0.2196; 0.5057 0.7519 0.4820; 0.5053 0.9219 0.7212; 0.8347 0.2574 0.9710; 0.6682 0.1602 0.2321; 0.6733 0.9974 0.4752; 0.8330 0.2490 0.4768; 0.6722 0.1613 0.7135; 0.8391 0.4195 0.7247; 0.6683 0.5012 0.9755; 0.8401 0.7450 0.9719; 0.8425 0.9204 0.2328; 0.6727 0.5004 0.4712; 0.8389 0.7496 0.4766; 0.6811 0.6742 0.7244; 0.8383 0.9154 0.7137", "Gd": "0.3274 0.0019 0.4704; 0.5130 0.4075 0.7249; 0.3235 0.6638 0.2112; 0.3255 0.4854 0.4655; 0.3268 0.6733 0.7227; 0.6710 0.0000 0.9710; 0.8456 0.4172 0.2240; 0.6674 0.6752 0.2229", "N": "0.0006 0.0057 0.2139; 0.1575 0.2466 0.1995; 0.9963 0.1605 0.4863; 0.1329 0.4015 0.4736; 0.9937 0.0056 0.7286; 0.1630 0.2416 0.7407; 0.9916 0.1689 0.9586; 0.1675 0.4126 0.9635; 0.0331 0.5199 0.2145; 0.1518 0.7714 0.1789; 0.0025 0.6617 0.4899; 0.1407 0.9080 0.4683; 0.0029 0.4990 0.7306; 0.1420 0.7665 0.7556; 0.9977 0.6617 0.9551; 0.1664 0.9283 0.9681; 0.3291 0.0084 0.2238; 0.5017 0.2358 0.2206; 0.3281 0.1939 0.4637; 0.5267 0.4048 0.4818; 0.3278 0.9960 0.7141; 0.4992 0.2195 0.7238; 0.3338 0.1677 0.9767; 0.4978 0.4164 0.9610; 0.3367 0.4689 0.2290; 0.4904 0.7764 0.2162; 0.3289 0.6846 0.4706; 0.5194 0.9116 0.4892; 0.3163 0.4858 0.7041; 0.5232 0.7582 0.7263; 0.3320 0.6596 0.9663; 0.4789 0.9096 0.9519; 0.6697 0.9974 0.2179; 0.8338 0.2307 0.2460; 0.6679 0.1603 0.4755; 0.8326 0.4184 0.4697; 0.6766 0.9989 0.7286; 0.8298 0.2559 0.7020; 0.6698 0.1891 0.9702; 0.8407 0.4194 0.9789; 0.6465 0.4885 0.1971; 0.8583 0.7607 0.2536; 0.6671 0.6630 0.4690; 0.8326 0.9166 0.4696; 0.6938 0.5161 0.7493; 0.8389 0.7545 0.6950; 0.6698 0.6722 0.9779; 0.8563 0.9021 0.9773"}}, "run_times": ["one route's r²SCAN+rVV10 relaxations and elastic bands in our DFT code, with starts and steps from PET-MAD (96 atoms): 1,568 s on 8 vCPUs (Intel Xeon).", "a search for paths with PET-MAD, and its r²SCAN+rVV10 saddles in our DFT code, 2 runs (96 atoms): 3,945 to 7,553 s each on 16 vCPUs (Intel Xeon).", "r²SCAN+rVV10 single points in our DFT code, with a search for lower electronic states and Bader charges (96 atoms): 478 s on 8 vCPUs (AMD EPYC).", "the phases, bands and saddle relaxed again in r²SCAN, in our DFT code, with steps from PET-MAD (96 atoms): 1,389 s on 8 vCPUs (Intel Xeon).", "r²SCAN single points in our DFT code, with a search for lower electronic states (96 atoms): 466 s on 8 vCPUs (Intel Xeon).", "the phases, bands and saddle relaxed again in PBEsol, in our DFT code, with steps from PET-MAD (96 atoms): 451 s on 8 vCPUs (AMD EPYC).", "PBEsol single points in our DFT code, with a search for lower electronic states (96 atoms): 189 s on 8 vCPUs (AMD EPYC).", "the phases, bands and saddle relaxed again in LDA, in our DFT code, with steps from PET-MAD (96 atoms): 407 s on 8 vCPUs (AMD EPYC).", "LDA single points in our DFT code, with a search for lower electronic states (96 atoms): 701 s on 8 vCPUs (Intel Xeon).", "HSE06 single points in our DFT code, with a search for lower electronic states (96 atoms): 31 s on one H100.", "r²SCAN+rVV10 single points in our DFT code, with a search for lower electronic states and Berry phases (96 atoms): 855 s on 8 vCPUs (Intel Xeon).", "r²SCAN single points in our DFT code, with a search for lower electronic states and Berry phases (96 atoms): 431 s on 8 vCPUs (AMD EPYC).", "PBEsol single points in our DFT code, with a search for lower electronic states and Berry phases (96 atoms): 262 s on 8 vCPUs (AMD EPYC).", "LDA single points in our DFT code, with a search for lower electronic states and Berry phases (96 atoms): 611 s on 8 vCPUs (Intel Xeon)."]}